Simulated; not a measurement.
{"formula": "Bi4Ge3O12", "space_group": "I-43d", "property": "refractive index and optical absorption", "method": {"name": "r²SCAN with spin–orbit coupling, by independent particles, with the shift that would give HSE06's gap without the coupling, and without excitons, local fields or phonons", "program": "dft", "known_error": "In our tests it missed 15 measured gaps of compounds of Tl, Pb or Bi by 0.4 eV on average, mostly too low, and eight refractive indices were 4% too high."}, "notes": ["Each transition is smeared by 0.1 eV, which limits how well an onset is placed.", "The remaining notes are on the crystal's structure and ground state.", "With spin–orbit coupling a gap in r²SCAN is usually too narrow, so it needn't be nearer the real one than the gap without."], "caution": "The crystal's structure or ground state is in some doubt; see the notes after the results.", "values": {"refractive_index_at_long_wavelengths": 2.04, "electronic_permittivity": 4.18, "refractive_index_at_589_nm": 2.11, "abbe_number": 24, "onset_of_direct_absorption_at_1_per_μm_eV": 4.54, "onset_above_band_gap_eV": 0.05, "onset_of_direct_absorption_at_10_per_μm_eV": 4.7, "direct_absorption_at_589_nm_per_μm": 0, "efficiency_of_an_ideal_solar_cell_0.5_μm_thick_by_direct_absorption_percent": 0.0}, "measured": ["The measured electronic permittivity is 4.33, at room temperature, by infrared reflectivity, on a single crystal (Pylypets et al., arXiv:2410.20983, 2024).", "The measured refractive index is 2.109, for light of 589 nm (quoted by Fernandez et al., Scientific Reports, 2020).", "An index that is measured with visible or near-infrared light lies above its long-wavelength limit, and the more so the nearer the light is to the gap.", "Measured: electronic permittivity 4.335 (cubic eulytite, single crystal, 300 K, IR reflectivity).", "Measured: refractive index 2.15 (298 K).", "Measured: refractive index 2.2.", "Measured: refractive index 2.15 (mean index)."], "structure": {"cell": {"a": 10.543}, "sites": [["Bi", "16c", 0.0865, 0.0865, 0.0865], ["Ge", "12a", 0.375, 0, 0.25], ["O", "48e", 0.0383, 0.1238, 0.6804]], "relaxed_in": "r²SCAN", "starting_structure": "a measured one from the Crystallography Open Database"}, "ground_state": {"method": "r²SCAN", "program": "dft", "energy_above_hull_meV_per_atom": 0, "magnetic_order": "none"}, "notes_on_the_results": {"notes": ["Every transition is moved up by 0.78 eV, which without the coupling would make the least direct gap 4.99 eV, as in HSE06. The coupling narrows r²SCAN's least direct gap by 0.45 eV, to 3.76 eV, which the shift makes 4.54 eV. It narrows r²SCAN's band gap by 0.47 eV, and the same change turns the 4.96 eV in HSE06 into 4.49 eV.", "Up to 12 eV, the mean ε₂, smoothed, has peaks of 5.3 at 5.7 eV, 5.1 at 7.8 eV and 3.0 at 11.4 eV.", "Without the coupling, by the same functional and shift, absorption would reach 1 per μm at 4.99 eV, which is 0.03 eV above its band gap of 4.96 eV; the index at 589 nm would be 2.06; the Abbe number would be 28.0; a film's efficiency would be 0.0%.", "The remaining notes are on the crystal's structure and ground state.", "The ground state's band edges weren't searched for again with spin–orbit coupling, so its gap with that may be too wide.", "Without spin–orbit coupling, a wide gap in r²SCAN of an oxide of Bi is typically within about 10% of the measured edge of absorption."]}, "run_times": {"this_property": ["HSE06 single point with band energies (38 atoms, 2×2×2 k-mesh, bands at 2 k-points): 2.8 min on 16 vCPUs (AMD EPYC).", "r²SCAN+SOC single point with band energies (38 atoms, 3×3×3 k-mesh, with a search for the band edges): 20 min on 16 vCPUs (Intel Xeon).", "r²SCAN+SOC single point with independent-particle optics (38 atoms, 3×3×3 k-mesh, 9×9×9 k-mesh for the optics, 242 empty bands): 52 min on 16 vCPUs (AMD EPYC).", "r²SCAN single point with independent-particle optics (38 atoms, 3×3×3 k-mesh, 9×9×9 k-mesh for the optics, 121 empty bands): 3.8 min on 16 vCPUs (AMD EPYC).", "r²SCAN single point with independent-particle optics (38 atoms, 3×3×3 k-mesh, 121 empty bands): 9.1 min on 4 vCPUs (Intel Xeon).", "Together these used 21 vCPU-hours."]}}